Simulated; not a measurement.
{"formula": "NaSr2LaSe4", "space_group": "P2/m", "property": "spin–orbit splittings at the band edges", "method": {"name": "r²SCAN with spin–orbit coupling", "program": "dft", "known_error": "In our tests on 11 semiconductors with no atom heavier than tellurium, r²SCAN's split-off energies were typically 5% under the measured ones (in Carrier and Wei, arXiv:cond-mat/0403409), while its gaps are usually too narrow, and its spin splittings have had only one test against measurement (Sakano et al., arXiv:1205.3005)."}, "notes": ["The bands, and so the gap, were made self-consistent with spin–orbit coupling, with no atom moved.", "The crystal has an inversion, which with time reversal keeps every level twofold, so no band's spins are split.", "The remaining notes are on the crystal's structure and ground state.", "The gap in r²SCAN+rVV10 is typically 20 to 30% too narrow, by our tests."], "values": {"r²SCAN_gap_without_the_coupling_eV": 1.87, "r²SCAN_gap_with_the_coupling_eV": 1.75, "valence_top_at": "Γ", "conduction_bottom_at": "Γ", "valence_split_off_energy_eV": 0.35, "valence_spin_splitting_meV": 0, "valence_spin_splitting_coefficient_α_eV_Å": 0, "conduction_spin_splitting_meV": 0, "conduction_spin_splitting_coefficient_α_eV_Å": 0}, "structure": {"cell": {"a": 7.48, "b": 4.383, "c": 7.514, "beta": 108.89}, "sites": [["Na", "1a", 0, 0, 0], ["Sr", "1f", 0, 0.5, 0.5], ["Sr", "1g", 0.5, 0, 0.5], ["La", "1e", 0.5, 0.5, 0], ["Se", "2m", 0.255, 0, 0.7595], ["Se", "2n", 0.2556, 0.5, 0.2452]], "relaxed_in": "r²SCAN+rVV10", "starting_structure": "a calculated one from the Alexandria database"}, "ground_state": {"method": "r²SCAN+rVV10", "program": "dft", "energy_above_hull_meV_per_atom": 25, "magnetic_order": "none"}, "notes_on_the_results": {"notes": ["Without the coupling, the valence edge at Γ has three levels within 115 meV. With it, the second pair of levels there lies 75 meV lower than the first, and the third 402 meV lower. That fits one threefold level which the crystal field has split, with a split-off energy of 353 meV, though the levels' orbitals weren't examined.", "Without the coupling, the conduction edge isn't a threefold level that lies clear of the other bands, so it gets no split-off energy."]}, "run_times": {"this_property": ["r²SCAN single point, 2 runs (8 atoms): 5 s (48 k-points) and 22 s (168 k-points) on 4 vCPUs.", "r²SCAN single point with band energies, 2 runs (8 atoms, 48 k-points): 13 s (bands at 108 k-points) and 15 s (bands at 31 k-points) on 4 vCPUs.", "r²SCAN+SOC single point with band energies (8 atoms, 48 k-points, with a search for the band edges over many further k-points): 24 s on 16 vCPUs (Intel Xeon).", "Together these used 10 vCPU-minutes."]}}